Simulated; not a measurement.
{"formula": "AgZrO(AsO4)", "space_group": "C2/c", "property": "surface energy and band edges", "of": {"face": "(1 1 -1)", "terminations": ["Ag, with O at 0.92 Å beneath it as cut", "O, with Zr at 0.92 Å beneath it as cut"]}, "method": {"name": "r²SCAN on a slab, with HSE06 for the band edges that are marked so", "program": "dft", "known_error": "In our tests on ten faces, ionisation energies were on average 0.4 eV off in HSE06 and 0.8 in r²SCAN, and up to 1.1 and 1.7 too low (MgO), and seven faces' affinities 0.3 and 0.4 eV off on average, and up to 0.9 and 1.2; the surface energy is untested."}, "notes": ["The cut isn't flat, but goes round some atoms.", "The slab's two sides differ, so its energy and stress are their means, and any pair of numbers is in the order of the terminations.", "The slab is bare and stoichiometric. A learned potential (PET-OMat) chose its cut and starting positions, from which r²SCAN relaxed it, with its middle held. A reconstruction may have been missed.", "The remaining notes are on the crystal's structure and ground state.", "r²SCAN puts Cu's and Ag's filled d levels too high, so such a compound's gap is typically 0.8 to 1.5 eV too narrow, and can close."], "caution": "Some of these results are doubtful; see the notes after them.", "values": {"mean_surface_energy_J_per_m2": 0.87, "ionisation_energy_eV": [7.11, 6.64], "electron_affinity_eV": [4.5, 4.02], "ionisation_energy_hse06_eV": [7.99, 7.51], "electron_affinity_hse06_eV": [4.14, 3.66], "mean_tensile_surface_stress_averaged_over_directions_N_per_m": -0.2, "outer_atoms_move_out_from_slab_middle_A": [{"Ag": -0.57}, {"O": 0.32}]}, "structure": {"cell": {"a": 7.191, "b": 9.022, "c": 7.657, "beta": 115.51}, "sites": [["Ag", "4e", 0, 0.3226, 0.25], ["Zr", "4a", 0, 0, 0], ["As", "4e", 0, 0.6751, 0.25], ["O", "4e", 0, 0.0717, 0.25], ["O", "8f", 0.0878, 0.2182, 0.6205], ["O", "8f", 0.1844, 0.4393, 0.9018]], "relaxed_in": "r²SCAN", "starting_structure": "a calculated one from the Alexandria database", "slab": {"atoms": 64, "thickness_A": 20.6, "surface_cell": {"a": 5.77, "b": 7.93, "gamma": 72.2}}}, "ground_state": {"method": "r²SCAN", "program": "dft", "energy_above_hull_meV_per_atom": 27, "magnetic_order": "none"}, "notes_on_the_results": {"notes": ["Relaxing moves Ag atoms by up to 2.2 Å, so the values are of a face that has rearranged, and may no longer end as it was cut.", "The cut breaks 6.9 Zr–O (2.02 to 2.15 Å) and 2.3 Ag–O (2.26 Å) bonds per nm², besides 9.2 Ag–O (2.72 to 2.79 Å) contacts, for the two new faces together."]}, "run_times": {"this_property": ["The learned potential PET-OMat, first guess at the structure, which DFT may not use (16 atoms): 7 s on 4 vCPUs (Intel Xeon).", "The learned potential PET-OMat, screening and relaxations of candidate slabs, 3 runs (at most 128 atoms): from 4.2 min (1 face) to 20 min (13 faces) on 16 vCPUs (AMD EPYC), summing to 29 min.", "r²SCAN relaxation in a fixed cell, 6 runs (cell with vacuum): from 14 s (32 atoms, 9 k-points, 7 steps) to 2.2 min (64 atoms, 6 k-points, 7 steps) on 16 vCPUs, summing to 6.1 min.", "r²SCAN single point, 9 runs (cell with vacuum): from 8 s (48 atoms, 6 k-points) to 1.9 min (96 atoms, 9 k-points) on 16 vCPUs, summing to 4.1 min.", "r²SCAN single point, 4 runs: from 13 s (16 atoms, 60 k-points) to 30 s (32 atoms, 6 k-points, cell with vacuum) on 4 vCPUs (Intel Xeon), summing to 72 s.", "r²SCAN single point with band energies, 3 runs (cell with vacuum): from 26 s (48 atoms, 12 k-points, bands at 29 k-points) to 3.4 min (64 atoms, 12 k-points, bands at 29 k-points) on 16 vCPUs, summing to 4.6 min.", "r²SCAN single point with band energies, 2 runs (16 atoms, 45 k-points, bands at 1 k-point): 9 to 10 s each on 4 vCPUs (Intel Xeon).", "HSE06 single point, 4 runs: from 9 s (16 atoms, 45 k-points) to 4.4 min (48 atoms, 6 k-points, cell with vacuum) on 16 vCPUs, summing to 6.7 min.", "Together these used 14 vCPU-hours.", "These runs were for 3 cuts of its faces together."]}}